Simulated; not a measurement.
{"title": "The residual resistivity of Al3Zr (D023) with Al on sites of Zr, 5.8 for each 100 of all its sites, which is 23% of its Zr sites", "composition, at.%": {"Zr": 19.2, "Al": 80.8}, "the perfect crystal": "Al3Zr (D023), I4/mmm (139)", "series": ["The residual resistivity of Al3Zr (D023) with Al on sites of Zr", "The residual resistivity of Al3Zr (D023) with defects, about 6 for each 100 of all the crystal's sites", "The residual resistivity of aluminides with Al on sites of the other element, about 6 for each 100 of all the crystal's sites"], "method": "The Kubo–Greenwood formula, summed by our own script on the levels and velocities of plane-wave PAW DFT in VASP 6.6.1, in r²SCAN, PBEsol and LDA, all on structures that PBEsol relaxed at 400 eV on 2×2×2 k-points. Each method has one self-consistent run on each cell, on 8 other inequivalent k-points, at 400 eV, with a Gaussian smearing of 0.1 eV and the PBE PAW datasets Al and Zr_sv. The runs have no spin, and no moments were tried. A periodic cell conducts perfectly by itself, so each one's conductivity, as a mean over directions, was summed with an added scattering rate η of 0.1 to 0.5 eV (a Lorentzian's half width), and fitted to 1/(ρ + aη) + cη. The result is the cells' mean ρ, and the extrapolation is our own. The atoms are at rest, so it leaves out phonons, as well as grain boundaries, surfaces, spin–orbit coupling and localisation beyond the cell.", "structures found by": "Three supercells of different shapes each had 52 Zr and 156 Al sites. In each, 12 random Zr atoms were replaced by Al. Each cell was shaken and relaxed on the learned potential PET-MAD, and PBEsol then relaxed its atoms and its cell. The disorder is frozen in, and wasn't annealed. We didn't calculate whether the crystal would hold so much, or would hold it in this form, so a real film may instead have other defects, clusters or a second phase.", "our tests": "We compared about 680 of our results with about 3 defects for each 100 sites, in PBEsol, with the dilute limit by another method and program, which they needn't match exactly. In hosts with ample carriers, about 530 defects with no spin gave a median of 0.99 times that limit, with four fifths between 0.78 and 1.22 times, and all between 0.3 and 2.5. Another 70 weak scatterers, whose limit is under 5 µΩ·cm, gave 0.8 to 2.3 times, and 34 that were run with spin 0.2 to 1.9. In semimetals and other hosts with few carriers, 46 gave 0.1 to 3.3 times. That leaves out the cases that we call unresolved and ten whose guests lay in another place, and no larger amount was compared. The functionals share these errors, so their spread is no bound on them.", "lab check": "This method narrowly passed its lab check on crystals. r²SCAN (or PBEsol, for three with moments) was off by a factor of 1.32 on average, where our limit for passing is 1.35, against the measured residual resistivities of 21 crystals with 2 to 26% of vacancies or solutes. It gave 0.6 to 1.3 times the measured value, but 3.5 times for one nitride whose perfect crystal is unstable. It put in the right order all ten pairs that differ only in amount, and whose measured values differ by over 20%. None had interstitials or exchanged atoms, and none was of NiAl, TiN, Ru, Mo, Rh or Ir.", "results": {"r²SCAN": {"the residual resistivity, in µΩ·cm": 103, "the same from each cell alone, µΩ·cm": [102, 107, 99.3], "the same from η of 0.2 to 0.6 eV, µΩ·cm": 106, "the same for the perfect crystal, which should give zero, µΩ·cm": 1.9, "states at the Fermi level, per eV and atom": 0.33, "the perfect crystal's states there": 0.24}, "PBEsol": {"the residual resistivity, in µΩ·cm": 104, "the same from each cell alone, µΩ·cm": [105, 109, 99.0], "the same from η of 0.2 to 0.6 eV, µΩ·cm": 107, "the same for the perfect crystal, which should give zero, µΩ·cm": 2.5, "states at the Fermi level, per eV and atom": 0.36, "the perfect crystal's states there": 0.26}, "LDA": {"the residual resistivity, in µΩ·cm": 105, "the same from each cell alone, µΩ·cm": [106, 110, 99.5], "the same from η of 0.2 to 0.6 eV, µΩ·cm": 108, "the same for the perfect crystal, which should give zero, µΩ·cm": 2.5, "states at the Fermi level, per eV and atom": 0.36, "the perfect crystal's states there": 0.26}}, "the methods' range, as % of their mean": 2, "the resistivity over the number of defects for each 100 of all the sites, µΩ·cm": {"r²SCAN": 18, "PBEsol": 18, "LDA": 18}, "each element's rough share of the states at the Fermi level within the atoms' spheres, in r²SCAN, %": {"Zr": 62, "Al": 38}, "the relaxed cells, in PBEsol": {"density, g/cm³": 3.85, "the perfect crystal's density, g/cm³": 4.19, "swelling over the perfect crystal with as many sites, % by volume (unsure by 0.5 points or more)": -0.4, "the largest principal strain of any cell against the perfect crystal, at equal volumes, % (unsure by up to 2 points)": 1.5, "rms move of the atoms from their sites, Å": 0.07, "shortest and typical distance from an atom of the first element to the nearest of the second, Å": {"Zr–Zr": [3.89, 3.96], "Zr–Al": [2.78, 2.81], "Al–Al": [2.72, 2.79]}}, "the first cell": {"vectors, Å": [[-7.994, -12.014, -0.012], [12.003, -8.017, 0.007], [0.015, 0.007, 16.969]], "atoms, Å": [["Al", 2.04, -16.01, 0.03], ["Al", 0.02, -13.99, 0.02], ["Al", 2.0, -16.08, 4.22], ["Al", 0.01, -14.03, 4.22], ["Al", 0.0, -16.01, 6.35], ["Al", 0.01, -15.99, 10.58], ["Al", 4.08, -18.01, 8.43], ["Al", 2.01, -15.96, 8.39], ["Al", 4.0, -17.95, 12.74], ["Al", 2.01, -16.01, 12.74], ["Al", 2.06, -18.05, 14.89], ["Al", 2.04, -18.05, 2.09], ["Al", 6.0, -16.02, 0.03], ["Al", 4.02, -13.91, 0.08], ["Al", 6.04, -15.99, 4.23], ["Al", 4.02, -14.03, 4.23], ["Al", 4.01, -16.01, 6.35], ["Al", 4.03, -16.02, 10.57], ["Al", -4.04, -11.99, 14.74], ["Al", -2.03, -12.0, 16.91], ["Al", -3.99, -10.09, 16.93], ["Al", -1.98, -11.96, 4.26], ["Al", -3.94, -9.99, 4.25], ["Al", -3.96, -12.02, 6.37], ["Al", -3.99, -12.02, 10.59], ["Al", -1.96, -14.02, 6.23], ["Al", 0.02, -14.01, 8.4], ["Al", -1.96, -12.07, 8.43], ["Al", 0.01, -14.04, 12.74], ["Al", -1.96, -12.03, 12.74], ["Al", -2.0, -13.97, 14.87], ["Al", -2.0, -14.03, 2.12], ["Al", 2.08, -11.97, 0.08], ["Al", 0.02, -9.94, 16.93], ["Al", 1.97, -11.96, 4.21], ["Al", -0.02, -10.0, 4.24], ["Al", 0.01, -12.03, 6.38], ["Al", 0.06, -12.02, 10.6], ["Al", 1.94, -14.03, 6.23], ["Al", 3.95, -14.02, 8.41], ["Al", 2.0, -12.03, 8.46], ["Al", 4.02, -14.04, 12.73], ["Al", 2.03, -12.08, 12.72], ["Al", 2.03, -14.03, 14.87], ["Al", 2.07, -13.95, 2.14], ["Al", 4.09, -11.94, 2.24], ["Al", 5.98, -11.98, 0.04], ["Al", 3.99, -10.02, 0.06], ["Al", 6.05, -12.01, 4.23], ["Al", 4.02, -9.98, 4.23], ["Al", 3.95, -12.05, 6.34], ["Al", 3.98, -12.01, 10.58], ["Al", 8.0, -14.02, 8.5], ["Al", 5.99, -12.02, 8.48], ["Al", -4.0, -6.03, 12.75], ["Al", 5.96, -12.04, 12.72], ["Al", 6.03, -13.95, 14.9], ["Al", 6.01, -13.96, 2.13], ["Al", 7.96, -11.99, 2.16], ["Al", 8.03, -12.01, 14.85], ["Al", -2.06, -4.0, 0.01], ["Al", 8.0, -10.07, 0.02], ["Al", -1.97, -4.02, 4.19], ["Al", 8.02, -9.98, 4.2], ["Al", 8.05, -12.0, 6.33], ["Al", 8.02, -12.02, 10.65], ["Al", -5.96, -10.0, 6.23], ["Al", -4.04, -10.02, 8.45], ["Al", 6.01, -16.08, 8.43], ["Al", -4.0, -9.96, 12.75], ["Al", 6.0, -16.0, 12.76], ["Al", -6.01, -10.04, 14.87], ["Al", -6.01, -10.08, 2.12], ["Al", -1.95, -8.01, 16.91], ["Al", 7.99, -13.95, 0.02], ["Al", -1.98, -8.0, 4.25], ["Al", -3.96, -6.06, 4.23], ["Al", -4.01, -8.03, 6.38], ["Al", -4.01, -8.02, 10.6], ["Al", 0.09, -10.04, 8.54], ["Al", -1.99, -8.03, 8.52], ["Al", 0.0, -10.04, 12.73], ["Al", -2.02, -8.0, 12.74], ["Al", -2.01, -10.03, 14.86], ["Al", -1.99, -10.0, 2.1], ["Al", -0.01, -7.99, 14.73], ["Al", 2.03, -8.03, 16.96], ["Al", 0.01, -6.08, 16.92], ["Al", 1.93, -7.99, 4.24], ["Al", 0.0, -6.0, 4.23], ["Al", 0.01, -8.0, 6.39], ["Al", 0.06, -8.04, 10.64], ["Al", 2.05, -10.06, 10.72], ["Al", 3.94, -10.03, 8.51], ["Al", 2.02, -8.08, 8.54], ["Al", 4.07, -10.01, 12.73], ["Al", 2.07, -7.97, 12.71], ["Al", 2.0, -9.94, 14.85], ["Al", 2.02, -10.02, 2.08], ["Al", 3.95, -8.06, 2.23], ["Al", 5.92, -8.05, 0.07], ["Al", 3.99, -6.1, 0.05], ["Al", 6.05, -8.01, 4.23], ["Al", 3.98, -5.99, 4.25], ["Al", 3.99, -8.02, 6.36], ["Al", 4.0, -8.04, 10.59], ["Al", 8.02, -10.01, 8.47], ["Al", 6.01, -8.03, 8.49], ["Al", 8.0, -9.97, 12.77], ["Al", 6.02, -7.98, 12.72], ["Al", 6.02, -10.06, 14.89], ["Al", 5.99, -9.99, 2.1], ["Al", 10.08, -8.03, 16.95], ["Al", 8.0, -6.03, 0.02], ["Al", 9.98, -8.02, 4.22], ["Al", 8.01, -6.01, 4.24], ["Al", 8.01, -8.03, 6.35], ["Al", 8.01, -7.99, 10.63], ["Al", 0.02, -1.99, 8.49], ["Al", 10.02, -8.0, 8.49], ["Al", 0.01, -2.05, 12.76], ["Al", 9.98, -7.99, 12.78], ["Al", 10.03, -10.0, 14.93], ["Al", 9.99, -10.06, 2.03], ["Al", 0.02, -6.01, 8.51], ["Al", -1.98, -3.99, 8.5], ["Al", 0.01, -5.97, 12.73], ["Al", -1.98, -4.0, 12.77], ["Al", -2.01, -6.01, 14.9], ["Al", -2.04, -5.97, 2.06], ["Al", 2.02, -4.02, 16.96], ["Al", 0.02, -1.95, 16.94], ["Al", 1.99, -4.03, 4.22], ["Al", 0.0, -2.05, 4.2], ["Al", 0.01, -4.02, 6.35], ["Al", 0.01, -4.0, 10.63], ["Al", 4.02, -6.01, 8.49], ["Al", 2.02, -3.98, 8.48], ["Al", 4.04, -5.98, 12.72], ["Al", 2.03, -4.01, 12.75], ["Al", 2.01, -6.05, 14.85], ["Al", 2.03, -6.07, 2.1], ["Al", 5.98, -4.0, 0.02], ["Al", -3.98, -13.92, 16.93], ["Al", 6.0, -4.08, 4.23], ["Al", -4.01, -14.04, 4.24], ["Al", 4.04, -3.96, 6.36], ["Al", 4.03, -3.99, 10.6], ["Al", 8.01, -6.0, 8.46], ["Al", -1.97, -15.93, 8.41], ["Al", 8.02, -5.99, 12.75], ["Al", -1.96, -16.02, 12.74], ["Al", 6.0, -5.99, 14.87], ["Al", 5.95, -6.05, 2.12], ["Al", -0.02, -0.04, 2.13], ["Al", -7.95, -12.02, 14.8], ["Al", -5.98, -12.01, 16.95], ["Al", 4.01, -18.1, 0.01], ["Al", -5.95, -12.04, 4.23], ["Al", 4.0, -18.01, 4.22], ["Al", -7.94, -11.98, 6.32], ["Al", 4.01, -20.01, 10.62], ["Al", -3.92, -13.99, 8.42], ["Al", -5.98, -11.96, 8.43], ["Al", -3.98, -14.07, 12.73], ["Al", -6.0, -12.02, 12.74], ["Al", 2.02, -1.97, 14.86], ["Al", 1.99, -1.96, 2.11], ["Zr", 0.01, -16.01, 2.01], ["Zr", 0.03, -16.02, 15.01], ["Zr", 2.01, -18.01, 10.5], ["Zr", 2.02, -18.06, 6.45], ["Zr", 4.04, -16.03, 2.04], ["Zr", 4.03, -15.98, 14.99], ["Zr", -3.94, -12.01, 2.09], ["Zr", -2.0, -14.0, 10.54], ["Zr", -0.03, -12.03, 2.04], ["Zr", 0.07, -12.01, 14.96], ["Zr", 2.03, -14.06, 10.51], ["Zr", 3.96, -12.01, 14.88], ["Zr", 6.02, -14.01, 10.51], ["Zr", 6.05, -13.97, 6.45], ["Zr", -6.0, -10.03, 10.54], ["Zr", -4.01, -8.04, 2.03], ["Zr", -4.03, -8.01, 14.98], ["Zr", -1.99, -10.02, 10.54], ["Zr", -1.97, -9.98, 6.5], ["Zr", -0.04, -8.0, 2.03], ["Zr", 2.01, -9.98, 6.4], ["Zr", 4.05, -8.01, 14.89], ["Zr", 6.04, -10.04, 10.49], ["Zr", 6.01, -10.03, 6.42], ["Zr", 8.0, -7.99, 2.02], ["Zr", 7.96, -7.99, 14.97], ["Zr", 10.0, -10.0, 10.54], ["Zr", 10.04, -10.01, 6.44], ["Zr", -2.0, -6.01, 10.52], ["Zr", -1.99, -6.01, 6.5], ["Zr", 0.05, -4.04, 2.0], ["Zr", 0.04, -4.04, 14.96], ["Zr", 2.03, -5.98, 10.49], ["Zr", 2.01, -6.0, 6.48], ["Zr", 3.98, -4.0, 2.01], ["Zr", 4.02, -4.0, 14.98], ["Zr", 6.03, -5.99, 10.47], ["Zr", 5.99, -6.05, 6.47], ["Zr", 2.01, -1.99, 10.54], ["Zr", 1.97, -2.01, 6.45]]}, "run_times": ["relaxations with the learned potential PET-MAD, and not DFT, 4 runs (208 atoms): 40 to 43 s each on 4 vCPUs (AMD EPYC).", "PBEsol relaxation, in VASP, 4 runs (208 atoms): 794 to 1,581 s each on 32 vCPUs (AMD EPYC, Intel Xeon).", "r²SCAN single point with optical matrix elements, in VASP, 6 runs (208 atoms): 1,613 to 2,415 s each on 32 vCPUs (AMD EPYC, Intel Xeon).", "PBEsol single point with optical matrix elements, in VASP, 6 runs (208 atoms): 833 to 1,738 s each on 32 vCPUs (AMD EPYC, Intel Xeon).", "LDA single point with optical matrix elements, in VASP, 6 runs (208 atoms): 992 to 1,716 s each on 32 vCPUs (AMD EPYC, Intel Xeon)."]}